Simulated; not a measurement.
{"what": "the Al 2p, O 1s and N 1s XPS lines at a defect", "defect": "Al in place of Ti", "place": "in the electrode's outer plane at interface 1", "stack": "monoclinic HfO₂(010) between TiN(001) electrodes with 7.5 more O per nm²", "model": "The clean cell has 304 atoms and an area of 107 Å², with sides of 10.6 and 10.7 Å. It repeats the electrode and the oxide with no vacuum, so it's a shorted capacitor with two interfaces, whose outer planes of metal are 21.9 Å apart. The electrode is 5 atomic planes of rock-salt TiN(001). It's strained by +2.5% and −3.0% in the plane, to fit the oxide, which has r²SCAN's lattice. The oxide has 8 O atoms beyond its formula for each interface. From interface 1 to 2, its planes of 8 cations have 16, 16, 16, 16, 16, 16, 16 and 16 O atoms before, between and after them. The learned potential PET-MAD annealed its faces from 2200 K, with springs that kept the electrode whole and the layers from mixing. r²SCAN took the lowest of 3 such stacks, tried 14 local disturbances on it (none of the last round lowered it by over 0.06 eV), and relaxed its atoms and period. It is one model, and a real interface has many structures.", "method": "XPS binding energies by ΔSCF in VASP 6.6.1, with plane waves to 420 eV and PAW potentials, in the meta-GGA r²SCAN, the meta-GGA LAK and the GGA PBEsol, each self-consistent. A binding energy is the total energy with one core electron taken from one atom, less the ground state's, with the atoms held. The valence electrons relax about the hole. The hole is spherical and has no spin, and the other core electrons are frozen, so there are no multiplets, spin–orbit splittings, satellites or widths. The structures were relaxed beforehand in our DFT code's r²SCAN. The runs have the one k-point (¼, ¼, 0), 0.2 eV of Gaussian smearing and no spin. The electron goes to the Fermi level, so the cell stays neutral. The hole's periodic images are removed by this study's own model of a Gaussian charge between grounded plates, with the oxide's calculated optical permittivity. The metal's electrons screen the hole, partly on its own atom, whose gain is counted in the bands within about 1 eV of the Fermi level. Holes are made only in the metal and within about 5.5 Å of it, since in so small a cell a further one and its images can pull the oxide's conduction band down to the Fermi level. The defect has the lowest form that a search found near its site, from starts that were built by rule or proposed by learned potentials. It's named as it was built, and its bonds show what it became. Only a few of the added and near atoms have a hole. Most near ones were picked for a bond to an added atom or for the largest change of their potential in our DFT code, so they aren't typical. The Fermi level sets its charge. Its own images are removed by that model too, with the static permittivity and a charge that is fitted to the far atoms' levels. The PAW files are Al_GW, Hf_sv_GW, N, O and Ti_sv. Where mixing didn't settle, a run went on by direct minimisation, and any error from FEXCP is that first try's.", "known_errors": "Against measurements, this study's HSE06 values (r²SCAN's at metals) were off on average by 0.32 eV (28.4%) in 55 shifts of atoms at interfaces or defects (with the right sign in 50 of the 51 of 0.3 eV or more), 0.33 eV (12.1%) in 16 shifts between layers (with the right sign in 16 of the 16 of 0.3 eV or more) and 0.42 eV (42% of a typical shift of 1 eV) in 38 lines counted from another element's or from a metal's Fermi level. Our marks are 25% with nine right signs in ten for each of the first two groups, and 0.5 eV for the third. By those, the first misses. Without GeO₂'s values, whose miss led us to change Ge's PAW file, the first group was 0.29 eV (26.6%) off, and the first misses. 49 more measured values have no calculated one. A measured peak's assignment to a bonding is itself often inferred, and some were measured on another shell, as Ga's and Ge's 3d. Of the shifts in the first two groups, O's 12 were 0.50 eV (32.1%) off. As a test of the frozen core, HSE06's shifts between gas molecules were set against all-electron ΔSCF in PySCF: Al 2p was, on average over 2 shifts, 0.15 eV (12%) off; O 1s was, on average over 15 shifts, 0.02 eV (1%) off; N 1s was, on average over 5 shifts, 0.07 eV (2%) off. The oxide's binding energies include this model's interface dipole, and are probably too high: against 18 measurements, such stacks' barriers for electrons in our DFT code's HSE06 were 0.8 eV off on average (25%) with oxidised interfaces and 1.3 eV (42%) with stoichiometric ones, mostly too low. In r²SCAN, in two stacks on Ru, a 4 × 4 mesh of k-points lowered the metal's line by 0.12 to 0.13 eV, which can be most of a metal atom's shift, and six of the oxide's by up to 0.06 eV (6% of a shift of 1 eV). In four stacks, twice the area moved eight of the oxide's lines by −0.07 to +0.12 eV. It raised most those whose hole draws part of an electron into the oxide, as happens where the barrier is low. ", "conventions": "A shift is positive where the binding energy is higher, and counts from a layer's mean line in the clean stack: O 1s from that of the monoclinic HfO₂(010) and N 1s from that of the electrode. A mean line is that of the layer's regular inner atoms, with their mean initial state and the mean screening of up to three of them. In the oxide they are those 3 to 5.5 Å from the metal, which screens them more than it would a thick film, and so unevenly that this zero is uncertain by a few tenths of an eV. A shift's initial-state part is that of the core's Kohn–Sham level in the ground state, and its final-state part is the rest, which comes from how the hole is screened. Each binding energy is calculated as a difference from the same line in a gas, and put on an absolute scale by the measured Al 2p at 79.33 eV in Al(C₅H₇O₂)₃ (as given in Schaaf, Lawrence Berkeley Laboratory preprint LBL-4176, 1975, on an old scale that is probably about 0.2 eV low), O 1s at 539.9 eV in H₂O (as given in Huang, J. Chem. Theory Comput., 20, 7990, 2024) and N 1s at 405.56 eV in NH₃ (as given in Huang, J. Chem. Theory Comput., 20, 7990, 2024). A shift uses no measured value. Bader charges are our DFT code's, in r²SCAN, without the hole. Atoms keep their numbers in the clean stack. A depth counts from the plane that divides two layers, which an interface's own atoms can lie on either side of. Added atoms follow the last. A change is an atom's binding energy with the defect, less its own in the clean stack. Places in Å count from the defect's centre, with z across the layers.", "mean_lines_of_the_clean_stack": [{"line": "N 1s", "layer": "electrode", "inner_atoms": 12, "of_which_a_hole_counts_in_the_mean": 1, "shift_eV": "the zero", "N 1s binding energy from the Fermi level, eV": {"r²SCAN": 397.06, "LAK": 397.0, "PBEsol": 397.29}, "standard_deviation_of_their_initial_state_shifts_in_PBEsol_eV": 0.08}, {"line": "O 1s", "layer": "monoclinic HfO₂(010)", "inner_atoms": 32, "of_which_a_hole_counts_in_the_mean": 3, "shift_eV": "the zero", "O 1s binding energy from the Fermi level, eV": {"r²SCAN": 530.64, "LAK": 530.63, "PBEsol": 530.7}, "standard_deviation_of_their_initial_state_shifts_in_PBEsol_eV": 0.21, "part of the line that is screening by the other layers, in the continuum model, eV": -0.27}], "the_same_atoms_in_the_clean_stack": [{"atom": "O290", "place": "1.9 Å into the monoclinic HfO₂(010) from the electrode's outer plane at interface 1", "bonds_angstrom": {"Ti104": 1.928, "Hf132": 2.045, "Hf133": 2.245}, "bond_angles_degrees": [107, 120, 133], "bader_charge": -1.28, "O 1s shift, eV": {"r²SCAN": -0.62, "LAK": -0.61, "PBEsol": -0.6}, "parts_of_PBEsol's_shift_eV": {"initial_state": -0.05, "final_state": -0.55}, "O 1s binding energy from the Fermi level, eV": {"r²SCAN": 530.02, "LAK": 530.02, "PBEsol": 530.1}, "its_gain_of_electrons_with_the_hole_in_r²SCAN": 0.0}, {"atom": "N98", "place": "0.3 Å into the electrode from the electrode's outer plane at interface 1", "bonds_angstrom": {"Ti77": 2.068, "Ti104": 2.068, "Ti110": 2.124, "Ti105": 2.152, "Ti115": 2.156}, "bader_charge": -1.65, "N 1s shift, eV": {"r²SCAN": -0.69, "LAK": -0.71, "PBEsol": -0.67}, "parts_of_PBEsol's_shift_eV": {"initial_state": -0.7, "final_state": 0.03}, "N 1s binding energy from the Fermi level, eV": {"r²SCAN": 396.37, "LAK": 396.29, "PBEsol": 396.62}}], "with_the_defect": [{"place": "in the electrode's outer plane at interface 1", "new_bonds_angstrom": {"N97–Al305": 2.08, "N98–Al305": 2.06, "N100–Al305": 2.1, "N101–Al305": 2.17, "O290–Al305": 1.83}, "atoms_with_a_hole": [{"atom": "Al305", "which": "added", "place": "in the electrode's outer plane at interface 1", "bonds_angstrom": {"O290": 1.835, "N98": 2.061, "N97": 2.082, "N100": 2.099, "N101": 2.169}, "bader_charge": 2.54, "Al 2p binding energy from the Fermi level, eV": {"r²SCAN": 74.52, "LAK": 74.58, "PBEsol": 74.45}}, {"atom": "O290", "which": "bonded to the added Al", "place": "1.9 Å into the monoclinic HfO₂(010) from the electrode's outer plane at interface 1", "bonds_angstrom": {"Al305": 1.835, "Hf132": 2.025, "Hf133": 2.193}, "bond_angles_degrees": [109, 119, 131], "bader_charge": -1.46, "O 1s shift, eV": {"r²SCAN": -0.49, "LAK": -0.47, "PBEsol": -0.48}, "parts_of_PBEsol's_shift_eV": {"initial_state": -0.42, "final_state": -0.06}, "O 1s binding energy from the Fermi level, eV": {"r²SCAN": 530.15, "LAK": 530.16, "PBEsol": 530.22}, "its_gain_of_electrons_with_the_hole_in_r²SCAN": 0.0, "change_eV": {"r²SCAN": 0.13, "LAK": 0.14, "PBEsol": 0.12}, "parts_of_PBEsol's_change_eV": {"initial_state": -0.37, "final_state": 0.49}}, {"atom": "N98", "which": "bonded to the added Al", "place": "0.3 Å into the electrode from the electrode's outer plane at interface 1", "bonds_angstrom": {"Ti77": 2.022, "Al305": 2.061, "Ti105": 2.156, "Ti110": 2.157, "Ti115": 2.17}, "bader_charge": -1.78, "N 1s shift, eV": {"r²SCAN": -0.95, "LAK": -0.96, "PBEsol": -0.93}, "parts_of_PBEsol's_shift_eV": {"initial_state": -0.98, "final_state": 0.05}, "N 1s binding energy from the Fermi level, eV": {"r²SCAN": 396.11, "LAK": 396.03, "PBEsol": 396.36}, "change_eV": {"r²SCAN": -0.26, "LAK": -0.25, "PBEsol": -0.26}, "parts_of_PBEsol's_change_eV": {"initial_state": -0.29, "final_state": 0.03}}], "near_atoms_angstrom": {"Al305": [0.0, 0.0, 0.0], "O290": [-0.17, 0.25, 1.81], "N98": [-1.99, 0.37, -0.41], "N97": [0.35, 2.01, -0.42], "N100": [1.99, -0.59, -0.29], "N101": [-0.3, -2.12, -0.37], "N74": [0.06, -0.05, -2.42], "Ti105": [-2.3, -1.75, -0.14], "O125": [0.67, -2.15, 2.03], "Ti103": [2.09, 2.15, 0.64], "Ti115": [-1.73, 2.52, -0.27], "Ti85": [2.11, -0.48, -2.18], "Ti76": [0.4, 2.04, -2.39], "Ti112": [1.76, -2.59, 0.56], "Ti77": [-2.04, 0.36, -2.43], "Ti86": [-0.26, -2.14, -2.39], "O121": [2.32, 0.92, 2.06]}, "PBEsol's initial-state changes of the near atoms' lines, with no hole, eV": {"O290 1s": -0.37, "N98 1s": -0.29, "N97 1s": -0.22, "N100 1s": -0.15, "N101 1s": -0.18, "N74 1s": -0.28, "Ti105 2p": 0.04, "O125 1s": 0.01, "Ti103 2p": 0.01, "Ti115 2p": 0.0, "Ti85 2p": -0.05, "Ti76 2p": 0.0, "Ti112 2p": 0.02, "Ti77 2p": 0.02, "Ti86 2p": 0.0, "O121 1s": 0.0}}], "agreement_of_the_functionals_on_the_changes": {"margin": 0.1, "all methods": {"on_each_atom's_sign": {"agree": 2, "disagree": 0}, "on_each_pair's_order": {"agree": 1, "disagree": 0}}, "LAK against r²SCAN": {"on_each_atom's_sign": {"agree": 2, "disagree": 0}, "on_each_pair's_order": {"agree": 1, "disagree": 0}, "mean_difference": 0.01, "mean_absolute_difference_as_percent_of_the_mean_size": 5.1, "mean_absolute_difference_in_changes_between_atoms_as_percent_of_their_mean_size": 0.0}, "PBEsol against r²SCAN": {"on_each_atom's_sign": {"agree": 2, "disagree": 0}, "on_each_pair's_order": {"agree": 1, "disagree": 0}, "mean_difference": -0.005, "mean_absolute_difference_as_percent_of_the_mean_size": 2.6, "mean_absolute_difference_in_changes_between_atoms_as_percent_of_their_mean_size": 2.6}}, "median minutes for one hole on 32 CPUs, with each functional starting from the last one's orbitals": {"PBEsol": 12.4, "r²SCAN": 9.7, "LAK": 10.0}, "run_times": ["single points of the ground state in VASP, in PBEsol, then r²SCAN, then LAK, 2 runs (304 atoms): 2,037 to 3,505 s each on 32 vCPUs (AMD EPYC, Intel Xeon).", "single points with a core hole in VASP, in PBEsol, then r²SCAN, then LAK, 9 runs (304 atoms): 1,310 to 3,851 s each on 32 vCPUs (AMD EPYC, Intel Xeon)."]}